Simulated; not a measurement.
{"formula": "Zr3TaZn8", "space_group": "R3m", "property": "orbital make-up of the electronic states", "method": {"name": "r²SCAN, with Löwdin's projections of the states", "program": "our DFT code", "known_error": "In our tests on 61 crystals, our DFT code and VASP agreed within 0.05 eV on a centre and 1 point on a share nine times in ten, but another choice of orbitals often changes a share by 10 to 60% of itself, and typically moves a centre by 0.1 eV, or by 0.3 for an early metal's d and 0.7 for a metal's p."}, "notes": ["Our DFT code projects the states on free atoms' orbitals, made orthogonal by Löwdin's method, and our own script averages over energy, so counts and shares are approximate.", "A shell's centre is the mean energy of the middle 80% of its filled states, over all its element's atoms, and its marks are the means around their 10% and 90% points. Its count includes its share of the bonds, so a formally empty shell has one too.", "In our tests against measurement (in arXiv:1505.05245 and arXiv:2007.11150), r²SCAN put the d states of Zn and Cd 1.6 to 3.2 eV too high.", "Energies are from the Fermi level, and states are counted down to −17 eV. A shell may have gaps between its marks, so its centre is a mean and needn't be a level. Weight in a distant band can pull a mark far out, and the centre too.", "Densities of states are of both spins, and are converged to about 5%, except beside narrow peaks and in dips. Those at the Fermi level are averaged over about 0.1 eV, so beside a steep edge they take in its tail.", "The rest of the states lies in shells that aren't named, such as most elements' outer s, or in no orbital, as between the atoms. Most metals' empty p shells aren't projected on, so their neighbours' counts and shares take in part of that weight.", "These states are calculated without spin–orbit coupling, which would split Ta 5d.", "The remaining notes are on the crystal's structure and ground state.", "r²SCAN can give a metal moments that are too large, or that the real one lacks, and can choose the wrong order."], "structure": {"cell": {"a": 5.153, "c": 25.091}, "sites": [["Zr", "3a", 0, 0, 0], ["Zr", "3a", 0, 0, 0.1256], ["Zr", "3a", 0, 0, 0.5021], ["Ta", "3a", 0, 0, 0.6236], ["Zn", "3a", 0, 0, 0.3127], ["Zn", "3a", 0, 0, 0.8128], ["Zn", "9b", 0.166, 0.834, 0.8981], ["Zn", "9b", 0.1683, 0.8317, 0.3942]], "relaxed_in": "r²SCAN", "starting_structure": "a calculated one, made by putting other elements into a structure from the Materials Project or the Crystallography Open Database and relaxing it with the learned potential PET-OMat"}, "values": {"filled_shells": {"Zr 4d": {"electrons_per_atom": 3.6, "centre_eV": -1.63, "lower_mark_eV": -5.4, "upper_mark_eV": -0.4}, "Ta 5d": {"electrons_per_atom": 4.5, "centre_eV": -1.43, "lower_mark_eV": -4.9, "upper_mark_eV": -0.3}, "Zn 3d": {"electrons_per_atom": 9.9, "centre_eV": -7.4, "lower_mark_eV": -8.0, "upper_mark_eV": -6.9}}, "states_at_the_fermi_level_per_eV_per_atom": 0.39, "mean_states_per_eV_per_atom_in_ranges_from_the_fermi_level": {"−1.5 to 0 eV": 0.7, "−0.3 to 0 eV": 0.46, "0 to 0.3 eV": 0.48, "0 to 1.5 eV": 0.4}, "shares_at_the_fermi_level_percent": {"Zr 4d": 45, "Ta 5d": 23, "Zn 3d": 2, "the rest": 30}, "states_at_the_fermi_level_per_eV_per_atom_of_its_element": {"Zr 4d": 0.7, "Ta 5d": 1.07, "Zn 3d": 0.012}}, "ground_state": {"method": "r²SCAN", "program": "our DFT code", "energy_above_hull_meV_per_atom": 27, "magnetic_order": "antiferromagnetic"}, "notes_on_the_results": {"notes": ["Within 1.5 eV of the Fermi level the density of states, per eV and atom and averaged over about 0.1 eV, is highest (0.94) at −0.90 eV. It stays above half of that from −1.88 to −0.18 eV, which reaches beyond those 1.5 eV. Within 1.5 eV of the Fermi level it is lowest (0.18) at +1.40 eV."]}, "run_times": {"this_property": ["Our DFT code, r²SCAN single point with density of states (24 atoms, 8×8×8 k-mesh, 15×15×15 k-mesh for the density of states, spin-polarised): 13 min on 16 vCPUs (AMD EPYC)."]}}